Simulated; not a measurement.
{"formula": "C4H6N2O3", "space_group": "P2_12_12_1", "property": "relaxed structure and formation energy", "method": {"name": "r²SCAN+rVV10", "program": "dft", "known_error": "On molecular and organic crystals with hydrogen in our tests, none with a Hubbard U, it put 14 formation energies 0.1 eV per atom below their measured enthalpies, and made volumes 5% too small, on average. Its competing phases and elements may have used any of our builds. Put on one zero, their energies agreed within 0.13 meV per atom in nine of ten, but about one magnetic run in fifty ended in another state."}, "notes": ["The hull is built from a list of measured and predicted phases of these elements, in the same method. Most of those were relaxed by a learned potential and then loosely by DFT, which in a few left the potential's cell as it was.", "The formation energy leaves out zero-point energy, which matters with so much hydrogen.", "The cohesive energy is relative to free atoms, and not to free molecules.", "An organic compound can lie far above the hull and still keep, since its bonds change only over high barriers.", "The groups are judged by their atoms' distances, and leave out bonds to metals.", "A label such as C1 counts that element's sites, in the structure's order.", "The formation energy is relative to graphite, H₂ molecules, O₂ molecules and N₂ molecules.", "Our list of phases has no other structure of this formula, so none was compared.", "In a crystal of molecules, the gap in r²SCAN+rVV10 was typically 35 to 45% narrower than by G₀W₀ in our tests."], "values": {"formation_energy_eV_per_atom": -0.289, "energy_above_hull_meV_per_atom": 396, "cohesive_energy_eV_per_atom": 4.49, "band_gap_eV": 3.49, "gap_is_direct": false, "least_direct_gap_eV": 3.53, "density_g_per_cm3": 1.64, "volume_Å3_per_atom": 8.8, "magnetic_order": "none", "covalent_groups_of_non_metals_per_formula_unit": {"C4H6N2O3": 1}, "dimensions_of_bonding": 0, "is_polar": false, "nearest_neighbours_Å": {"H–O": 1.04, "C–H": 1.08, "C–O": 1.22, "O–N": 1.26, "N–N": 1.27}, "neighbours": {"C1": "2 H at 1.09 Å (110° apart), 1 N at 1.47 Å and 1 C at 1.55 Å (N–C–C 87°)", "C2": "1 H at 1.09 Å, 1 N at 1.47 Å and 2 C at 1.52 and 1.54 Å", "C3": "2 O at 1.22 and 1.31 Å (126° apart) and 1 C at 1.52 Å", "C4": "2 H at 1.08 Å (110° apart) and 2 C at 1.54 and 1.55 Å (C–C–C 89°)", "H1, H2, H3, H5 and H6": "1 C at 1.08 to 1.09 Å", "H4": "1 O at 1.04 Å, facing 1 O at 1.49 Å (O–H···O 172°)", "O1": "1 N at 1.26 Å", "O2": "1 H at 1.04 Å and 1 C at 1.31 Å", "O3": "1 C at 1.22 Å", "N1": "1 O at 1.26 Å and 1 N at 1.27 Å (O–N–N 113°)", "N2": "1 N at 1.27 Å and 2 C at 1.47 Å"}, "lowest_mixture_of_other_formulas": [{"formula": "NH4HCO3", "space_group": "Pccn", "share_of_atoms": 0.5, "formation_energy_eV_per_atom": -0.965, "structure_is_from": "the Materials Project"}, {"formula": "NH4CH2O2N", "space_group": "Ibam", "share_of_atoms": 0.275, "formation_energy_eV_per_atom": -0.731, "structure_is_from": "the Materials Project"}, {"formula": "C", "share_of_atoms": 0.192}, {"formula": "N2", "space_group": "P4_2/mnm", "share_of_atoms": 0.033, "formation_energy_eV_per_atom": -0.047, "structure_is_from": "the Materials Project"}], "energy_above_that_mixture_meV_per_atom": 396}, "measured": ["Measured at an unlisted temperature: a = 6.652 Å, b = 7.948 Å and c = 10.848 Å (Acta Crystallographica E, 2004; COD 2203207). The relaxed volume is 7.9% smaller. In the measured cell, the relaxed fractional coordinates put every atom but H within 0.14 Å of its measured place, and every H within 0.27 Å. A measured place of H is often rough, above all where it was found with X-rays, which hardly see H and put it too near the atom that it is bonded to.", "Measured: volume 9.56 Å³/atom (293 K, diffraction)."], "structure": {"cell": {"a": 6.309, "b": 7.832, "c": 10.686}, "sites": [["C", "4a", 0.1218, 0.0525, 0.2641], ["C", "4a", 0.116, 0.8219, 0.6692], ["C", "4a", 0.1342, 0.6863, 0.5683], ["C", "4a", 0.2405, 0.9891, 0.6482], ["H", "4a", 0.0523, 0.3388, 0.8089], ["H", "4a", 0.0432, 0.5847, 0.2551], ["H", "4a", 0.1324, 0.9661, 0.3439], ["H", "4a", 0.1382, 0.44, 0.5419], ["H", "4a", 0.143, 0.1025, 0.657], ["H", "4a", 0.1746, 0.0077, 0.0601], ["O", "4a", 0.1236, 0.2975, 0.4504], ["O", "4a", 0.1325, 0.5304, 0.6132], ["O", "4a", 0.1418, 0.7242, 0.458], ["N", "4a", 0.2387, 0.6804, 0.866], ["N", "4a", 0.2473, 0.7936, 0.7808]], "relaxed_in": "r²SCAN+rVV10", "before_relaxation": {"source": "a measured one from the Crystallography Open Database", "space_group": "P2_12_12_1", "cell": {"a": 6.652, "b": 7.948, "c": 10.848}, "sites": [["C", "4a", 0.1247, 0.0588, 0.266], ["C", "4a", 0.1262, 0.8222, 0.669], ["C", "4a", 0.147, 0.6919, 0.5688], ["C", "4a", 0.2479, 0.9866, 0.6518], ["H", "4a", 0.0136, 0.3399, 0.8134], ["H", "4a", 0.0136, 0.5746, 0.2563], ["H", "4a", 0.1294, 0.9922, 0.3399], ["H", "4a", 0.1498, 0.4694, 0.5508], ["H", "4a", 0.1647, 0.0849, 0.6583], ["H", "4a", 0.1762, 0.011, 0.0765], ["O", "4a", 0.1429, 0.3025, 0.4478], ["O", "4a", 0.1464, 0.5374, 0.6112], ["O", "4a", 0.1558, 0.7297, 0.4619], ["N", "4a", 0.2296, 0.6787, 0.8638], ["N", "4a", 0.2473, 0.792, 0.78]]}}, "notes_on_the_results": {"notes": ["DFT reaches this structure both by itself and after a learned potential has taken the relaxation's first steps. No distortion of lower symmetry was looked for, except any that an order of spins or orbitals brings, so the crystal may be unstable against one.", "Its volume ends 8% smaller than in the measured structure from which it began. The calculation leaves out thermal and zero-point expansion.", "The strongest bonds, judged by their lengths, form separate C₄H₆O₃N₂ groups, and the shortest contact between those is H–O at 1.49 Å. Between atoms other than H it is O–O at 2.52 Å.", "The relaxed crystal is itself among the listed phases, and the Materials Project or the COD lists a sample in its space group.", "No moments survive from a start with parallel spins.", "The band gap is indirect, from Γ to the zone-boundary point k = (0.5, 0, 0.5). The least direct gap lies at a point near k = (0.26, 0, 0). Here k is in the reciprocal axes of the conventional cell."]}, "run_times": {"relaxation_and_ground_state": ["The learned potential PET-MAD, first guess at the structure, which DFT may not use (60 atoms): 23 s on 4 vCPUs (AMD EPYC).", "r²SCAN+rVV10 single point, 2 runs (60 atoms, 24 k-points, spin-polarised): 17 to 19 s each on 16 vCPUs.", "r²SCAN+rVV10 relaxation, 4 runs (60 atoms): from 18 s (12 k-points, 10 steps) to 38 s (24 k-points, 14 steps) on 16 vCPUs (AMD EPYC), summing to 1.7 min.", "r²SCAN+rVV10 single point with band energies, 2 runs (60 atoms, 24 k-points): 18 s (bands at 23 k-points) and 27 s (bands at 43 k-points) on 16 vCPUs (AMD EPYC).", "Together these used 50 vCPU-minutes."]}}